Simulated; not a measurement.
{"property": "capture of carriers at a defect's level", "host": "α-Al₂O₃", "formula": "Al2O3", "space_group": "R-3c", "defect": "C on a site of Al next to F on a site of O", "symbol": "C_Al–F_O", "level": "(-1/-2)", "method": "Every value is calculated by DFT, and not measured, in our plane-wave PAW DFT code. Each is under its method's name: the screened hybrid HSE06; DD-r²SCAN, which is r²SCAN with a share of 1/ε∞ = 0.322 of unscreened exact exchange; the middle-range hybrid HISS; or plain r²SCAN, whose gap is too narrow. The cell has 190 sites, on r²SCAN's lattice, with one mean-value k-point and smooth cutoffs centred on 510 eV (HSE06 and HISS) and 570 eV (DD-r²SCAN and r²SCAN). Each charge's start came from a search of many sites, shapes and spins in r²SCAN and HSE06, on an earlier build. HSE06 relaxed those starts. To find two states that a downhill path joins, one charge's structure is then given the other charge and relaxed. Each method relaxed both states at those spins, and followed each along the line through the minima, with closed shells kept unpolarised. Lower electronic states were searched for at both minima's structures, and not at the other points. The points take a looser SCF tolerance than the default, which moved a test's energy by under 0.2 meV. Where the carrier leaves its orbital on the defect, the difference of the two curves is extended as a straight line. Levels have Kumagai and Oba's correction (Phys. Rev. B 89, 195205), and count from that method's own band edges. The ions beyond the cell are added, as a second vibration that a point charge displaces, to the relaxation energies, Huang–Rhys factors, light, barriers and cross-sections. Cross-sections follow Alkauskas, Yan and Van de Walle (Phys. Rev. B 90, 075202), on each method's anharmonic curves. All take HSE06's electron–phonon coupling with the bands within 26 meV of the edge, uncorrected for the cell's charge, and a point charge's Sommerfeld factor at HSE06's harmonic mean mass. That analysis is by our own code. There is no spin–orbit coupling, dispersion term, vibrational entropy or narrowing of the gap by vibrations.", "lab_check": {"result": "This kind missed most of the marks that were set before it was compared with measurements. Only its levels passed. The figures are HSE06's, mostly for Si, Ge and GaN, and no gate oxide or silicon nitride was checked.", "levels": "Passed in HSE06 and DD-r²SCAN, and missed in the other two. 55 of 57 were found, and missed by 0.13 eV on average (10% of the gap), and by up to 0.67. DD-r²SCAN's missed by 0.13, HISS's by 0.18 and r²SCAN's by 0.28. Differences within a host missed by 0.14 eV, which is 90% of their mean size, though those over 0.2 eV had the right sign in 93% of pairs. The only three in oxides (Ga₂O₃ and ZnO) were all about 0.4 eV too shallow (34 to 71% of their depth). HSE06's gaps of GaN and AlN are 8% too narrow, and the other hybrids' 5 to 16% too wide. Oxides' gaps may be further off.", "relaxation_energies": "Missed. 20 were too large by 0.17 eV on average (53% of the measured mean), as an offset and not a factor, and the other hybrids' were larger still. In GaN about 0.07 eV of that comes from how the measured ones are defined. Changes within a host were good to 28%, and those over 0.1 eV had the right sign in 96% of pairs. Ten phonon energies were 37% too low, largely as they leave out the ions beyond the cell.", "light": "Missed. All 16 energies were too low, by 0.45 eV on average (17%; DD-r²SCAN's missed by 12% and HISS's by 11%) and by up to 1.3 in ZnO, though changes over 0.2 eV within a host all had the right sign. Ten widths in GaN were within 11% on average, but their order was unreliable.", "cross_sections": "Missed badly. 30 of 44 got a value. The 16 that release under three times their relaxation energy were off by a median factor of 10, and by up to 10⁵. The other 14 were off by a median factor of about 6,000, and by up to 10¹⁰ or more, nearly all too low, as were all 7 at attractive centres.", "barriers": "Missed. The cross-sections' own had a value for only 11, which missed by 0.02 eV on average, or as much as their size. Of the 16 classical barriers on the curves, 8 were under 0.1 eV, and the rest were 0.12 to 2.3 eV. So a high barrier or a small cross-section here doesn't show that the real capture is slow."}, "known_error": "A random sample, of 69 levels of 25 defects, was repeated in HSE06 in a cell about twice as large, at one k-point. In gaps over 2 eV the levels moved by 0.3% of the gap on average, the relaxation energies by 1.5% of their mean and the barriers by 5% of theirs. In narrower gaps those were 1.3%, 7% and 27%, the last mostly in a few cases. Cross-sections typically moved under twofold, but at worst by over 10⁵ (in Ge). By the later, fuller set of those repeats, about one in nine distances between the minima, and one in seven Huang–Rhys factors, moved by 10% or more. Searching 26 crossings in all coordinates changed their barriers by about 20% of their mean, and lowered 5 by over 0.1 eV. In a small cell, VASP's HSE06 repeated 172 sums of the two relaxation energies to 0.3% of their mean in the wider gaps, and to 0.5% in the narrower. In one more it ended in another electronic state, and was 55% higher. A barrier that rests on an extended curve is rough. Searching 61 defects again, with three times the random moves, found a lower state at 7 of their 183 stable charges (4%).", "definitions": "Q is the mass-weighted distance along the straight line from the higher charge's minimum (x = 0) to the lower's (x = 1). A charge's relaxation energy is its energy at the other's structure above its own minimum. Its phonon energy is from the cell's curvature along Q about that minimum, and its Huang–Rhys factor counts the phonons in its relaxation. A barrier on the curves is the least classical energy at which the two states meet, with the carrier at its band's edge. Tunnelling or a crossing off the line can make a real activation energy far lower, and a repulsive centre's field adds to it. Marcus's is (released − λ)²/4λ, for the mean relaxation energy λ, where the two are within twofold. A capture is inverted if it releases more than the final charge's relaxation energy. Light's energies are vertical ones, between the level and that band's edge. They're given where they lie in the gap and both charges keep the carrier on the defect, and don't show that it glows. A width is at half height, for a Gaussian. It takes one vibration along the line for all those in the cell, and so is narrower than they would give wherever soft and stiff ones both take part. A cross-section is for direct capture by many phonons alone, into one final structure, and is the coefficient over √(3kT/m), with the density-of-states mass. It leaves out capture through excited or hydrogen-like states, other vibrations, Auger capture and light, so a real one can be far larger. The carrier is taken to be in its band, though many oxides trap holes by themselves. A host's atom between the sites, with an empty site beside it, has sometimes just swung aside by about 1 Å, with its bonds whole. A small v is a vacancy.", "notes_with_values_in_HSE06_unless_they_name_another_method": ["Some of these results are doubtful; see the notes after them."], "band_gap_eV": {"HSE06": 8.11, "DD-r²SCAN": 10.15, "HISS": 9.45, "r²SCAN": 7.15}, "level_above_valence_band_eV": {"HSE06": 5.52, "DD-r²SCAN": 6.5, "HISS": 6.16, "r²SCAN": 4.7}, "distance_between_the_minima_u½Å": {"HSE06": 2.13, "DD-r²SCAN": 2.13, "HISS": 2.29, "r²SCAN": 2.08}, "longest_move_of_an_atom_Å": {"HSE06": 0.39, "DD-r²SCAN": 0.38, "HISS": 0.4, "r²SCAN": 0.38}, "part_of_each_relaxation_energy_from_ions_beyond_the_cell_eV": 0.39, "states": [{"charge": -1, "net_spin_μB": 1, "structure_in_HSE06": "One O lies 0.65 Å from a 6-fold site of Al, with 1 C at 1.16 Å, 1 F at 2.22 Å, 6 O at 2.32 to 2.97 Å and 4 Al at 2.57 to 2.91 Å. One C lies on a 4-fold site of O, with 1 O at 1.16 Å and 3 Al at 1.97 to 2.23 Å. One F lies on a 4-fold site of O, with 3 Al at 1.81 to 2.06 Å and 1 O at 2.22 Å. Only an atom's twelve nearest neighbours are counted, and others may be as near as the last.", "relaxation_energy_eV": {"HSE06": 1.53, "DD-r²SCAN": 1.63, "HISS": 1.65, "r²SCAN": 1.44}, "phonon_energy_meV": {"HSE06": 47, "DD-r²SCAN": 49, "HISS": 51, "r²SCAN": 46}, "Huang_Rhys_factor": {"HSE06": 28.0, "DD-r²SCAN": 29.0, "HISS": 28.0, "r²SCAN": 27.0}}, {"charge": -2, "net_spin_μB": 2, "structure_in_HSE06": "One O lies 0.89 Å from a 6-fold site of Al, with 1 C at 1.23 Å, 1 F at 2.18 Å, 6 O at 2.31 to 2.85 Å and 4 Al at 2.59 to 2.96 Å. One C lies on a 4-fold site of O, with 1 O at 1.23 Å and 3 Al at 1.94 to 2.02 Å. One F lies 0.36 Å from a 4-fold site of O, with 3 Al at 1.79 to 1.99 Å and 2 O at 2.18 to 2.32 Å. Only an atom's twelve nearest neighbours are counted, and others may be as near as the last.", "relaxation_energy_eV": {"HSE06": 1.73, "DD-r²SCAN": 1.87, "HISS": 1.96, "r²SCAN": 1.62}, "phonon_energy_meV": {"HSE06": 62, "DD-r²SCAN": 66, "HISS": 68, "r²SCAN": 59}, "Huang_Rhys_factor": {"HSE06": 25.0, "DD-r²SCAN": 26.0, "HISS": 27.0, "r²SCAN": 25.0}}], "electron_capture": {"reaction": "C_Al–F_O(-1) + e⁻ → C_Al–F_O(-2)", "centre": "repulsive", "energy_released_eV": {"HSE06": 2.59, "DD-r²SCAN": 3.65, "HISS": 3.28, "r²SCAN": 2.45}, "Marcus's_barrier_eV": {"HSE06": 0.14, "DD-r²SCAN": 0.51, "HISS": 0.3, "r²SCAN": 0.14}, "emitted_light_eV": {"HSE06": 0.86, "DD-r²SCAN": 1.77, "HISS": 1.33, "r²SCAN": 0.83}, "its_width_at_0_K_eV": {"HSE06": 0.68, "DD-r²SCAN": 0.7, "HISS": 0.66}, "absorbed_light_that_frees_the_carrier_eV": {"HSE06": 4.12, "DD-r²SCAN": 5.28, "HISS": 4.93, "r²SCAN": 3.89}, "doubts_on_the_cross_section": "With the coupling at C_Al–F_O(-1) instead, HSE06 gives 1.2e-21 cm².", "direct_multiphonon_cross_section_at_300_K_cm²": {"HSE06": 5.3e-19, "DD-r²SCAN": 5.1e-23, "HISS": 4.1e-21, "r²SCAN": 7.3e-19}, "its_range_among_the_hybrids_in_decades": 4.0, "in_HSE06": {"coupling_eV_per_u½Å": 0.018, "coupling_taken_at": "C_Al–F_O(-2)", "Sommerfeld_factor_at_300_K": 0.011, "coefficient_at_300_K_cm³_per_s": 1e-11, "cross_section_cm²": {"150 K": 1e-19, "450 K": 1.4e-18}, "its_activation_energy_near_300_K_eV": 0.06}}, "hole_capture": {"reaction": "C_Al–F_O(-2) + h⁺ → C_Al–F_O(-1)", "centre": "attractive", "energy_released_eV": {"HSE06": 5.52, "DD-r²SCAN": 6.5, "HISS": 6.16, "r²SCAN": 4.7}, "barrier_on_the_curves_eV": {"HSE06": "over 2.5", "DD-r²SCAN": "over 2.5", "HISS": "over 2.5", "r²SCAN": "over 2.5"}, "Marcus's_barrier_eV": {"HSE06": 2.32, "DD-r²SCAN": "over 2.5", "HISS": "over 2.5", "r²SCAN": 1.64}, "emitted_light_eV": {"HSE06": 3.99, "DD-r²SCAN": 4.87, "HISS": 4.51, "r²SCAN": 3.26}, "its_width_at_0_K_eV": {"HSE06": 0.73, "DD-r²SCAN": 0.76, "HISS": 0.75, "r²SCAN": 0.7}, "absorbed_light_that_frees_the_carrier_eV": {"HSE06": 7.25, "DD-r²SCAN": 8.38, "HISS": 8.12, "r²SCAN": 6.32}, "doubts_on_the_cross_section": "In HSE06 the capture releases over three times its relaxation energy, where one vibration gives far too little, and other routes usually take over. An attractive centre often captures much faster through its hydrogen-like states.", "direct_multiphonon_cross_section_at_300_K_cm²": {"HSE06": "under 1e-24", "DD-r²SCAN": "under 1e-24", "HISS": "under 1e-24", "r²SCAN": "under 1e-24"}, "in_HSE06": {"coupling_eV_per_u½Å": 0.045, "coupling_taken_at": "C_Al–F_O(-1)", "Sommerfeld_factor_at_300_K": 31.0}}, "agreement_between_methods": {"the_level_lies": {"in the gap's upper half": "HSE06, DD-r²SCAN, HISS and r²SCAN"}, "the_lower_barrier_on_the_curves_is": {"the electron's": "HSE06, DD-r²SCAN, HISS and r²SCAN"}, "the_electron's_capture_is": {"inverted": "HSE06, DD-r²SCAN, HISS and r²SCAN"}, "the_hole's_capture_is": {"inverted": "HSE06, DD-r²SCAN, HISS and r²SCAN"}, "range_of_λ_among_the_hybrids_as_percent_of_its_mean": 10}, "atoms_in_HSE06": {"orbital_that_takes_the_carrier": "By Löwdin's projections at x = 0.5 and one k-point, which can make like atoms differ, it has 44% on C1 (mostly p), 30% on O1 (mostly p) and 8% on Al5 (mostly p), and 1% on the half of the atoms that is furthest from the defect.", "bonds_and_near_distances_that_change_most_Å_from_-1_to_-2": ["Al6–C1 2.232 → 2.001", "O7–Al8 2.026 → 1.915", "Al5–C1 2.130 → 2.023", "O6–Al7 2.018 → 1.944", "O1–C1 1.160 → 1.231", "O8–Al3 1.835 → 1.901"], "columns": "atom | place at x = 0, in Å from the defect's middle | move to x = 1, in Å | moments at x = 0 and 1, in μB | Bader charges likewise", "nearest_atoms": ["C1 | 1.17 -0.57 0.15 | 0.10 -0.09 -0.07 | 0.31 0.62 | 0.13 -0.61", "F1 | -1.30 1.10 0.18 | -0.06 0.07 -0.05 | 0.01 0.01 | -0.93 -0.93", "O1 | 0.12 -0.53 -0.33 | -0.07 0.04 0.38 | 0.35 0.74 | -1.03 -1.00", "Al1 | -2.87 0.77 1.01 | 0.00 0.00 -0.01 | 0.00 0.00 | 2.60 2.60", "Al2 | -0.41 2.25 1.47 | 0.01 -0.01 0.00 | 0.00 0.00 | 2.59 2.59", "Al3 | 2.05 0.95 1.05 | -0.01 -0.08 -0.06 | 0.09 0.13 | 2.55 2.54", "Al4 | -0.34 2.15 -1.31 | 0.00 -0.03 0.01 | 0.00 0.01 | 2.59 2.59", "Al5 | 2.06 -2.01 1.45 | -0.03 0.05 -0.02 | 0.04 0.11 | 2.57 2.55", "Al6 | 1.94 -2.06 -1.32 | -0.03 0.09 0.03 | 0.05 0.11 | 2.57 2.56", "O2 | -1.46 -2.15 0.16 | -0.03 -0.06 -0.02 | 0.01 0.02 | -1.68 -1.69", "O3 | 0.36 0.83 -2.25 | 0.01 -0.03 0.03 | 0.00 0.00 | -1.69 -1.70", "O4 | -1.11 3.46 0.12 | 0.00 0.02 0.01 | 0.00 0.00 | -1.72 -1.72", "O5 | 0.44 -1.96 -2.25 | -0.03 0.01 0.02 | 0.00 0.01 | -1.70 -1.71", "O6 | 0.37 -2.05 2.24 | -0.02 -0.04 0.05 | 0.00 0.01 | -1.71 -1.73", "O7 | 2.87 -0.59 -2.00 | 0.08 -0.01 -0.09 | 0.00 0.03 | -1.71 -1.73", "O8 | 2.75 2.09 2.30 | -0.01 -0.01 -0.03 | 0.00 0.00 | -1.73 -1.73", "Al7 | -0.40 -3.34 3.59 | 0.00 0.01 -0.01 | 0.00 0.00 | 2.59 2.59", "Al8 | 4.37 -0.59 -3.37 | 0.00 0.01 -0.01 | 0.00 0.00 | 2.58 2.58"]}, "curves_in_HSE06": {"columns": "x | Q in u½Å | the cell's energy in eV above its own minimum, of C_Al–F_O(-1) | of C_Al–F_O(-2). Brackets mark a point that the curve leaves out, as one charge's electrons are changing their state there or before it, and a dash one that wasn't obtained.", "points": ["-1.13 | -2.41 | 2.610 | 5.087", "-0.87 | -1.86 | 1.427 | 3.843", "-0.62 | -1.33 | 0.645 | 2.901", "-0.37 | -0.79 | 0.198 | 2.171", "0.00 | 0.00 | 0.000 | 1.338", "0.25 | 0.53 | 0.067 | 0.855", "0.50 | 1.07 | 0.255 | 0.432", "0.75 | 1.60 | 0.590 | 0.121", "1.00 | 2.13 | 1.131 | 0.000", "1.28 | 2.72 | 2.041 | 0.175", "1.51 | 3.21 | 3.075 | 0.612", "1.76 | 3.74 | 4.467 | 1.401", "2.02 | 4.31 | 6.212 | 2.590"]}, "host_crystal": {"primitive_cell_Å": ["-4.7596 0.0000 0.0000", "2.3798 -4.1219 0.0000", "-2.3798 1.3740 4.3321"], "supercell_matrix": [[-2, -3, -1], [0, 2, -1], [3, 0, -1]], "nearest_image_Å": 12.7, "means_over_directions_in_r²SCAN": {"optical_permittivity": 3.1, "static_permittivity": 10.1, "mean_longitudinal_optical_phonon_meV": 108}, "masses_of_one_band_and_valley_in_HSE06": {"electron": {"density_of_states": 0.38, "harmonic_mean": 0.38}, "hole": {"density_of_states": 2.1, "harmonic_mean": 0.9}}}, "notes_on_the_results": {"notes_with_values_in_HSE06_unless_they_name_another_method": ["The search for starts, in HSE06 or r²SCAN, met a state a little under its own lowest C_Al–F_O(-1), at this charge or another, in which the host had rearranged further or another defect had formed. That state wasn't taken as a start.", "In C_Al–F_O(-1) an atom has taken another's site.", "C_Al–F_O(-2) is never the lowest charge (a negative U), by at least 0.08 eV: 0 and -3 are equal at 5.41 eV from the valence band's edge.", "When the search's C_Al–F_O(-1), which is 0.23 eV above the lowest, was given an electron, a carrier stayed spread over the cell as it relaxed."]}, "run_times": ["HSE06 relaxation and search for lower electronic states in our DFT code, 4 runs (190 atoms): 26 to 35 s each on one H100.", "HSE06 in our DFT code: both charges' relaxations, the points of both curves, and the searches for lower electronic states (190 atoms): 220 s on one H100.", "HSE06 relaxation of the perfect supercell, and band edges in the primitive cell, in our DFT code (190 atoms): 22 s on one H200.", "HSE06 electron–phonon couplings with the band edges in our DFT code (190 atoms): 137 s on one H100.", "DD-r²SCAN in our DFT code: both charges' relaxations, the points of both curves, and the searches for lower electronic states (190 atoms): 289 s on one H100.", "DD-r²SCAN relaxation of the perfect supercell, and band edges in the primitive cell, in our DFT code (190 atoms): 15 s on one H100.", "HISS in our DFT code: both charges' relaxations, the points of both curves, and the searches for lower electronic states (190 atoms): 250 s on one H100.", "HISS relaxation of the perfect supercell, and band edges in the primitive cell, in our DFT code (190 atoms): 28 s on one H200.", "r²SCAN in our DFT code: both charges' relaxations, the points of both curves, and the searches for lower electronic states (190 atoms): 1,302 s on 32 vCPUs (Intel Xeon Platinum 8488C).", "r²SCAN relaxation of the perfect supercell, and band edges in the primitive cell, in our DFT code (190 atoms): 20 s on 32 vCPUs (Intel Xeon)."]}